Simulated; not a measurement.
{"step": "SiF3I* → SiF2I* + F*", "face": "TaSi₂(10-12)", "about": "Part of a network of reactions for the thermal atomic layer deposition of TaSi2 on itself. The slab was cut from the crystal at rev-vdW-DF2's lattice (a = 4.800, c = 6.586 Å), and is 7.6 Å thick, with its lowest 52% of atoms held and Si outermost. In rev-vdW-DF2 it had the lowest surface energy of 24 endings of 6 low-index faces that aren't polar, each in its smallest cell, at chemical potentials midway between those of the film's equilibria with its two neighbouring solids. In rev-vdW-DF2's tests of this slab with Cl, CO and an adatom, a finer k-mesh than the energies' moved an energy of adsorption by up to 0.009 eV (0.6%), a wider cell (where the site was the same) by 0.01 eV (0.7%), and more held layers by 0.06 eV (3.8%), where the percentages are of those energies' mean size.", "method": "Plane-wave PAW DFT in our DFT code. rev-vdW-DF2 made the structures and vibrations, from starts that learned potentials proposed, and r²SCAN+rVV10, optB88-vdW and RPBE are single points on those structures. optB88-vdW is close kin to rev-vdW-DF2, so their agreement shows little, and RPBE has no dispersion, so it binds large fragments too weakly. A star marks what is adsorbed. Each fragment is alone in its cell on a clean face, where a film that grows is crowded and rough. Energies are electronic, with no zero-point energy unless they say so. The slab is Ta27Si60, with its lowest 45 atoms held, in a cell of 1.53 nm² by 25 Å, with a dipole correction. Its k-mesh is 2×2 shifted for structures and 3×3 shifted for energies, which are extrapolated from a Gaussian smearing of 0.2 eV. Each energy had a search for lower electronic states. rev-vdW-DF2's also tested for a magnet, and the other methods have spin only where it found one. Wavenumbers are with the slab held still, so by the reduced mass the stretch of a bond to one of its atoms is too low, by up to about half where that atom is much the lighter. Reactants and products are each at their lowest found, and apart, from runs that aren't among those timed here. For a metal complex that any cycle doses, a whole silane, H2, O2, O3 and N2O, that is only among the forms in which it lands from the gas. Free molecules and solids were relaxed in rev-vdW-DF2 too, in cells and meshes of their own, and each method has one cutoff for them and the slab. Atoms count as bonded within 1.22 times the sum of their covalent radii plus 0.1 Å, and hollows of different stacking aren't told apart.", "search": "The learned potential PET-MAD began 36 scans and 80 guesses with the bonds half made, and refined the lowest. Another learned potential climbed from 32 copies of the lowest tops. DFT tried 3 of the lowest paths, and a lower one may exist. Moves between sites and conformers are taken to be faster than the step. One calculator jumped between all these structures, which is the likely cause of any warning on its trajectory's energy.", "known_errors": ["Against 15 barriers of small molecules on Ru, Rh, Ir and NiAl, derived from measurements (three are those of functionals that match molecular beams, one of them RPBE), the mean absolute error was 0.41 eV (46% of the mean size) in rev-vdW-DF2, 0.50 (55%) in r²SCAN+rVV10, 0.35 (39%) in optB88-vdW and 0.16 (18%) in RPBE. On average rev-vdW-DF2 put the 7 from the gas 0.56 eV (77%) too low, the 5 splittings on the surface 0.29 eV (31%) too low and the 3 recombinations 0.28 eV (22%) too high. In rev-vdW-DF2, 29 differences between them of over 0.2 eV (0.87 on average) were 58% off, and 86% had the right sign. So rev-vdW-DF2 missed our pass mark (0.2 eV and 25%, with differences under 50% off and 85% right in sign). RPBE met it. Trends between faces are barely tested. No measured case had a halogen, a precursor or a large ligand, or was on Mo or a silicide.", "A random 162 steps were searched again on PET-MAD alone, about three times as hard and from another seed. In rev-vdW-DF2 its top was over 0.1 eV lower (about 14% of a typical barrier) in 24, and that much higher in 11. Only 10 of the lower ones were converged saddles that lead to the products, and those were at most 0.5 eV lower.", "As a test of the program alone, VASP made r²SCAN+rVV10 single points on the same structures for 1099 steps of smaller fragments without spin. Its barriers differed from our DFT code's by a mean 0.004 eV (0.6% of their mean size), and by at most 0.03."], "outcome": "The top is a saddle that was converged on DFT's forces, with a negative curvature along its mode. DFT relaxations from its two sides gave the structures before and after it. Those could stop at 0.05 eV/Å, so either may be a shelf and no true minimum.", "top_above_the_reactants_eV": {"rev-vdW-DF2": 0.79, "r²SCAN+rVV10": 0.82, "optB88-vdW": 0.78, "RPBE": 1.09, "range": "0.31 eV, 36% of their mean size (0.04 eV without RPBE)"}, "top_above_the_free_molecule_eV": {"rev-vdW-DF2": 0.44, "r²SCAN+rVV10": 0.45, "optB88-vdW": 0.34, "RPBE": 1.25, "range": "0.91 eV, 147% of their mean size (0.11 eV without RPBE)", "signs": "agree"}, "reaction_energy_eV": {"rev-vdW-DF2": -0.63, "r²SCAN+rVV10": -0.51, "optB88-vdW": -0.55, "RPBE": -0.26, "range": "0.37 eV, 76% of their mean size (0.12 eV without RPBE)", "signs": "agree"}, "rates": {"about": "By transition-state theory, at kT/h over the highest in free energy of the top and the two sides, with no tunnelling, diffusion or count of equivalent paths. Where two fragments meet, a constant is per site, and is to be multiplied by both coverages. The adsorbate's atoms vibrate harmonically on a rigid slab, with imaginary modes and those under 50 cm⁻¹ raised to that, which understates the entropy of what is loosely bound.", "°C": [200, 300, 400], "forward": {"rev-vdW-DF2_zero_point_change_to_the_top_eV": -0.03, "rev-vdW-DF2_prefactor_over_the_top_at_300_°C_per_s": "9.8e+11", "log10_rate_constant_per_s": {"rev-vdW-DF2": [3.9, 5.4, 6.4], "r²SCAN+rVV10": [3.6, 5.1, 6.2], "optB88-vdW": [4.0, 5.4, 6.4], "RPBE": [0.7, 2.7, 4.1], "range": [3.3, 2.7, 2.3], "range_without_RPBE": [0.4, 0.3, 0.2]}}, "backward": {"rev-vdW-DF2_zero_point_change_to_the_top_eV": 0.01, "rev-vdW-DF2_prefactor_over_the_top_at_300_°C_per_s": "1.7e+12", "log10_rate_constant_per_s": {"rev-vdW-DF2": [-3.0, -0.3, 1.5], "r²SCAN+rVV10": [-2.0, 0.5, 2.2], "optB88-vdW": [-1.9, 0.5, 2.3], "RPBE": [-2.3, 0.2, 2.0], "range": [1.1, 0.8, 0.8], "range_without_RPBE": [1.1, 0.8, 0.8]}}, "from_the_gas": {"about": "Of an ideal gas that is trapped at every collision, and then either leaves or takes this step, on 15 sites a nm².", "collisions_per_site_and_s_at_10_Pa": [5500.0, 5000.0, 4600.0], "log10_chance_per_collision": {"rev-vdW-DF2": [-9.2, -8.2, -7.5], "r²SCAN+rVV10": [-9.2, -8.2, -7.5], "optB88-vdW": [-8.1, -7.3, -6.7], "RPBE": [-17.8, -15.3, -13.5], "range": [9.7, 8.0, 6.8], "range_without_RPBE": [1.1, 0.9, 0.8]}}}, "in_rev-vdW-DF2": {"apart": {"SiF3I*": "no bond to the slab", "F*": "F to 1 Si", "SiF2I*": "Si to 1 Ta; I to 1 Si and 1 Ta"}, "along_the_path": {"before": {"eV_against_the_top_on_the_structures_mesh": -0.78, "parting_F1–Si2_Å": 1.58, "bonded": "no bond to the slab"}, "top": {"eV_against_the_top_on_the_structures_mesh": 0.0, "parting_F1–Si2_Å": 1.67, "bonded": "F to 1 Ta"}, "after": {"eV_against_the_top_on_the_structures_mesh": -0.7, "parting_F1–Si2_Å": 2.85, "bonded": "F to 1 Ta; Si to 1 Si"}}, "at_the_top": {"bonds_to_the_slab_Å": {"F1–Ta(s)": [2.52]}, "own_bonds_Å": {"F1–Si2": 1.67, "Si2–F3": 1.59, "Si2–F4": 1.62, "Si2–I5": 2.47}, "bader_charge_e": -0.3, "bader_charges_e": {"F1": -0.91, "Si2": 2.84, "F3": -0.84, "F4": -0.88, "I5": -0.49}, "work_function_eV": {"clean": 4.94, "with_it": 5.22}, "d_band_centre_of_the_bonded_atoms_when_clean_eV": 0.61, "largest_move_of_a_slab_atom_Å": 0.13, "wavenumbers_cm-1": "121i 12 17 45 71 96 160 170 218 241 313 332 584 836 886", "structure_Å": "F1 0.00 0.00 1.30; Si2 -0.05 1.42 2.17; F3 1.17 1.20 3.15; F4 -0.20 3.03 2.09; I5 -2.24 0.96 3.23; Ta(s) 0.38 -0.17 -1.18"}}, "notes": ["SiF3I* is taken as it lands from the gas, with no full bond from its Si to the slab. A form with one may be much lower, and may be the one in which it lands on another face.", "In RPBE the reactant lies above the free molecule at this structure, so that method's rates here mean little."], "run_times": ["a search for a fragment's poses with the learned potential PET-MAD (92 atoms): 763 s on 16 vCPUs (Intel Xeon).", "a search for a step's saddles with the learned potential PET-MAD (92 atoms): 3,144 s on 16 vCPUs (AMD EPYC).", "rev-vdW-DF2 search for a saddle and its ends in our DFT code, with the learned potential PET-MAD choosing the steps, 2 runs (92 atoms): 1,468 to 8,402 s each on 16 vCPUs (AMD EPYC, Intel Xeon).", "rev-vdW-DF2 relaxation of a slab in our DFT code (87 atoms): 36 s on 16 vCPUs (AMD EPYC).", "rev-vdW-DF2 single point on a slab in our DFT code, with a search for lower electronic states, 3 runs (87 to 92 atoms): 24 to 432 s each on 16 vCPUs (AMD EPYC, Intel Xeon).", "r²SCAN+rVV10 single point on a slab in our DFT code, with a search for lower electronic states, 2 runs (87 to 92 atoms): 135 to 526 s each on 16 vCPUs (AMD EPYC, Intel Xeon).", "optB88-vdW single point on a slab in our DFT code, with a search for lower electronic states, 2 runs (87 to 92 atoms): 43 to 83 s each on 16 vCPUs (AMD EPYC).", "RPBE single point on a slab in our DFT code, with a search for lower electronic states, 2 runs (87 to 92 atoms): 48 to 59 s each on 16 vCPUs (AMD EPYC).", "searches for saddles and their ends with a learned potential, and not DFT (92 atoms): 17 s on one shared H100.", "rev-vdW-DF2 relaxation of a held top in our DFT code, with the learned potential PET-MAD choosing the steps (92 atoms): 333 s on 16 vCPUs (Intel Xeon).", "rev-vdW-DF2 force constants of an adsorbate by finite differences in our DFT code (92 atoms): 1,242 s on 16 vCPUs (Intel Xeon)."]}